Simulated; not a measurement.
{"formula": "EuS", "space_group": "Fm-3m", "property": "the optical frequencies, with the atoms that move in each", "method": {"name": "lattice dynamics at Γ, starting from the crystal as relaxed in PBE0", "program": "our DFT code", "run_in": "PBE0", "as_run": ["Our DFT code calculated the vibrations at Γ by perturbation theory in PBE0, for the relaxed crystal, in its magnetic order."], "in_general": "The harmonic frequencies at the zone centre of the primitive cell are calculated in the ground state's own method and magnetic order, for a metal or an insulator. They leave out the longitudinal shift, anharmonicity and the rest of the zone, so they can't show that a crystal is stable. Against 15 or more crystals' measurements, r²SCAN's and HSE06's highest frequency was typically 2 or 3% off, more if soft. Our DFT code gives the force constants, or VASP the forces on displaced atoms, from which our own scripts take them. The scripts impose the crystal's symmetry and the acoustic sum rule, and find the modes."}, "values": {"lowest_optical_vibration_at_Γ_in_cm⁻¹": 169, "highest_vibration_at_Γ_without_the_longitudinal_shift_in_cm⁻¹": 169}, "structure": {"cell": {"a": 5.974}, "sites": [["Eu", "4a", 0, 0, 0], ["S", "4b", 0.5, 0.5, 0.5]], "relaxed_in": "PBE0", "starting_structure": "a measured one from the Crystallography Open Database"}, "notes_on_the_results": {"notes": ["Our DFT code calculated the vibrations at Γ by perturbation theory in PBE0, for the relaxed crystal, in its magnetic order.", "Optical vibrations at Γ in cm⁻¹: 169 (×3). Its kinetic energy is 83% S and 17% Eu.", "Each element's frequency in cm⁻¹, if one of its atoms moved in every primitive cell, all in step, with the other atoms held, as a root mean square over sites and directions: Eu 70 and S 153. The root mean square of all the frequencies at Γ, with the three acoustic ones as zero, is 119 cm⁻¹."]}, "run_times": {"this_calculation": ["Our DFT code, PBE0 DFPT Γ-point phonons with their ground state (2 atoms, 9×9×9 k-mesh, spin-polarised): 1.9 min on 32 vCPUs (AMD EPYC)."]}}